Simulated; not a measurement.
{"material": "amorphous SiO₂/largely crystalline HfO₂ with an oxide layer of 50% Hg and 50% Sc", "family": "dipole layers between amorphous silica and largely crystalline hafnia", "design": {"dopant": "Sc", "codopant": "Hg", "share": 50}, "added_cations_1e14_per_cm2": {"Hg": 3.63, "Sc": 3.63}, "method": "Learned potentials made this structure. NEP89 quenched the two films, and PET-MAD relaxed them, and then, with every mass set to 25 u, melted the middle of the stack at 5000 K, held it at 3200 K for 4.5 ps, cooled it to 1400 K in 9 ps and then to 100 K, and relaxed it. r²SCAN at 500 eV (PAW, Γ point, dipole correction) then relaxed it for up to 12 steps, towards 0.12 eV/Å. Atoms tagged 0 stayed where the potentials put them, and those tagged 2 moved as one body. The undoped stacks' and crystalline oxides' values were calculated beforehand in the DFT code, with the same PAW files. A threshold shift is the vacuum step of a blank, which is the same stack with a layer of HfO₂, less this stack's.", "check_against_measurements": "This method missed its check: for six elements, differences between mean shifts were 0.32 V off, where 0.25 was allowed and predicting no change gives 0.44. That supports a large change's direction, and not its size. The other quantities are unchecked. No measured shift was compared for Hg. Measured with Sc alone, in other stacks: −0.05 V for a whole film of its oxide, with fixed charge taken out (Adachi et al., ECS Transactions 11(4), 157, 2007).", "limits": "There is no silicon channel, gate metal or fixed charge, and the layer was put at the interface by hand. The potentials have no explicit long-range electrostatics. PET-MAD's energies favour large dipoles more than r²SCAN's do, so it probably exaggerates differences between layers. The slab's free faces can set its gap. The melt's height is fixed by an assumed volume for each oxide, which the added thickness mostly repeats.", "note": "This is one small glass. Its step scatters from glass to glass by 0.6 to 1.2 V, depending on the layer, so only the mean of many is a prediction. A state's shares are as the DFT code divides it among the atoms, and another division would give other shares.", "zero_of_the_shifts": "The blank only adds HfO₂ to HfO₂, which should shift nothing, yet its vacuum step lies 0.26 ± 0.05 V from that of the stack with no layer, for an unknown cause. So the zero of these shifts is unsure by about that much, and those from the blank were mostly more negative than the measured ones.", "r2SCAN": {"vacuum_step_hafnia_less_silica_eV": -0.768, "slab_gap_eV": 1.064, "highest_filled_state_shares": {"O": 0.93, "Si": 0.0, "Hf": 0.06, "Hg": 0.01, "Sc": 0.0}, "lowest_empty_state_shares": {"O": 0.46, "Si": 0.01, "Hf": 0.02, "Hg": 0.48, "Sc": 0.02}, "threshold_shift_V": -0.859, "largest_force_left_eV_per_angstrom": 0.534, "dopants": {"Hg": {"effective_coordination_number": 2.93, "oxygen_bond_angstrom": 2.121, "share_of_its_oxygens_on_Si": 0.67, "share_of_its_oxygens_on_Hf": 0.42}, "Sc": {"effective_coordination_number": 4.78, "oxygen_bond_angstrom": 2.051, "share_of_its_oxygens_on_Si": 0.5, "share_of_its_oxygens_on_Hf": 0.55}}, "Si_O_Si_bridges": 41, "oxygens_on_one_Si": 14, "O_O_bonds": 0}, "structure_from_the_learned_potentials": {"cell_angstrom": [10.5, 10.5, 29.0], "elements": "O O O Si O Si Si Si O O O O O O Si O Si Si O O O O O O Si O Si O O Si Si Si O Si O O O Si Si O O O O O O O O Si O O O Si O Si O O O O O O Si O Si O Si O Si O Si O Si O O O O O O O Hf O O O O O O Hf Hf Hf O Hf O Hf O O Hf O O O O O O O O O O Hf O O Hf O O O O Hf O Hf Hf O O O O Hf O Hf O O Hf O O O Hf Hf O O Hf Hf Hf Hf O Hf Hf O O Hf Hg O O Sc Sc O O Sc Sc O Hg O Hg Hg O O O O", "tags": "101000111111111001111000110001010101111100111011101011100000001001110000112112112122122211111222121211211222112211112222212112211111212222212221111111111111111111", "positions_angstrom": [[4.706, 0.112, 12.284], [4.009, 0.845, 5.843], [0.356, 0.186, 11.478], [4.506, 9.771, 5.958], [3.148, 3.468, 6.31], [2.521, 4.906, 6.907], [3.285, 5.155, 9.89], [9.385, 2.926, 9.313], [9.228, 0.245, 13.642], [5.816, 8.665, 14.036], [0.631, 3.784, 14.6], [2.35, 1.96, 14.626], [1.821, 5.616, 10.37], [3.278, 4.214, 16.547], [7.829, 1.078, 13.566], [4.399, 2.02, 8.203], [7.486, 9.611, 6.149], [3.967, 2.149, 9.807], [8.29, 2.592, 13.888], [5.364, 1.826, 10.53], [9.219, 8.549, 12.314], [7.993, 0.663, 6.008], [10.472, 0.589, 6.392], [8.596, 8.468, 5.735], [5.851, 0.43, 11.199], [6.806, 7.538, 11.267], [9.773, 7.464, 6.291], [3.448, 8.718, 5.247], [9.188, 4.302, 8.42], [1.15, 1.53, 10.942], [3.411, 1.947, 6.905], [5.631, 7.172, 14.545], [0.634, 7.739, 5.401], [1.233, 6.748, 11.393], [2.069, 1.305, 7.564], [7.214, 0.733, 12.058], [2.517, 7.384, 12.227], [10.184, 9.825, 12.736], [1.78, 3.099, 13.609], [8.606, 3.41, 10.635], [2.666, 6.396, 6.199], [0.243, 10.16, 8.788], [8.771, 8.714, 9.844], [3.562, 3.63, 10.28], [0.592, 6.073, 12.715], [9.349, 5.873, 6.218], [5.889, 9.862, 9.92], [8.44, 7.765, 11.127], [0.707, 7.936, 10.358], [8.902, 1.745, 8.286], [6.752, 5.187, 10.207], [9.834, 4.478, 6.932], [4.389, 6.12, 10.61], [8.121, 4.914, 11.082], [0.331, 2.38, 9.816], [1.863, 9.152, 7.087], [10.144, 7.732, 7.868], [6.03, 9.548, 5.376], [9.42, 3.087, 6.126], [0.948, 4.583, 7.08], [9.185, 1.55, 6.686], [3.348, 5.159, 8.264], [5.91, 6.566, 10.262], [7.209, 9.273, 7.712], [2.166, 7.961, 5.972], [8.057, 4.925, 12.657], [10.262, 8.638, 9.218], [9.027, 6.274, 10.742], [1.078, 0.036, 7.448], [4.611, 9.432, 7.555], [5.838, 8.989, 8.51], [5.655, 7.423, 8.898], [5.482, 7.538, 16.243], [2.386, 7.362, 15.703], [1.632, 4.218, 23.701], [0.464, 5.865, 18.071], [3.374, 6.349, 18.451], [4.071, 0.709, 23.751], [4.357, 0.509, 18.382], [4.061, 9.913, 16.471], [1.667, 2.471, 21.744], [8.494, 6.142, 18.48], [1.631, 0.718, 23.697], [6.884, 7.712, 23.702], [0.869, 7.705, 20.003], [5.509, 4.212, 22.228], [0.26, 4.214, 22.226], [8.177, 5.961, 23.326], [0.453, 0.721, 20.078], [1.647, 2.338, 19.532], [5.312, 2.377, 18.158], [6.876, 5.84, 19.682], [8.794, 8.589, 19.428], [4.074, 4.211, 23.752], [5.508, 0.71, 22.229], [9.322, 0.714, 23.753], [6.847, 0.686, 14.801], [1.669, 9.462, 21.743], [6.222, 9.982, 17.845], [9.324, 4.213, 23.751], [5.613, 0.656, 20.114], [6.116, 5.472, 17.797], [9.64, 2.466, 21.936], [2.878, 3.979, 19.49], [3.418, 9.078, 18.789], [8.175, 9.46, 23.327], [9.645, 9.466, 21.938], [4.392, 2.46, 21.938], [1.685, 9.648, 19.642], [6.953, 6.246, 14.64], [6.919, 5.963, 21.742], [9.643, 5.963, 21.932], [8.034, 2.828, 17.758], [7.54, 6.321, 16.539], [2.971, 0.774, 19.933], [6.991, 2.416, 19.511], [8.174, 2.463, 23.328], [4.394, 9.46, 21.935], [6.92, 9.457, 21.745], [6.883, 4.215, 23.698], [1.633, 7.711, 23.695], [9.925, 7.701, 18.166], [1.67, 5.959, 21.739], [3.642, 7.892, 17.116], [2.666, 1.621, 17.685], [4.394, 5.96, 21.935], [0.258, 0.716, 22.228], [0.929, 9.34, 13.658], [8.137, 0.844, 19.71], [0.399, 4.155, 20.08], [7.144, 9.645, 19.617], [9.447, 4.218, 18.302], [9.325, 7.711, 23.748], [0.48, 2.932, 17.807], [0.261, 7.712, 22.223], [5.512, 7.71, 22.228], [2.925, 5.96, 23.324], [2.924, 2.462, 23.327], [4.074, 7.71, 23.752], [1.786, 5.745, 19.559], [2.925, 9.459, 23.326], [6.917, 2.461, 21.745], [6.881, 0.711, 23.698], [1.921, 2.884, 16.362], [3.634, 9.005, 12.26], [2.879, 4.28, 13.408], [8.838, 4.847, 16.159], [9.131, 4.32, 14.161], [4.428, 4.329, 18.232], [5.613, 4.273, 20.1], [4.391, 6.338, 13.999], [5.916, 9.733, 15.777], [2.359, 6.23, 13.974], [2.655, 1.246, 10.317], [0.875, 9.407, 15.671], [8.182, 4.108, 19.898], [6.708, 2.867, 16.013], [4.87, 3.912, 14.481], [0.818, 9.21, 17.731], [8.752, 7.897, 16.552], [6.07, 7.687, 20.067], [1.235, 2.51, 12.225]]}, "structure_after_r2SCAN": {"cell_angstrom": [10.5, 10.5, 29.0], "elements": "O O O Si O Si Si Si O O O O O O Si O Si Si O O O O O O Si O Si O O Si Si Si O Si O O O Si Si O O O O O O O O Si O O O Si O Si O O O O O O Si O Si O Si O Si O Si O Si O O O O O O O Hf O O O O O O Hf Hf Hf O Hf O Hf O O Hf O O O O O O O O O O Hf O O Hf O O O O Hf O Hf Hf O O O O Hf O Hf O O Hf O O O Hf Hf O O Hf Hf Hf Hf O Hf Hf O O Hf Hg O O Sc Sc O O Sc Sc O Hg O Hg Hg O O O O", "tags": "101000111111111001111000110001010101111100111011101011100000001001110000112112112122122211111222121211211222112211112222212112211111212222212221111111111111111111", "positions_angstrom": [[4.678, -0.083, 12.337], [4.009, 0.845, 5.843], [0.3, 0.126, 11.406], [4.506, 9.771, 5.958], [3.148, 3.468, 6.31], [2.521, 4.906, 6.907], [3.258, 5.137, 9.878], [9.377, 2.93, 9.296], [9.172, 0.411, 13.537], [6.037, 8.12, 13.98], [0.438, 3.524, 14.53], [2.17, 1.699, 14.482], [1.779, 5.595, 10.305], [3.269, 3.778, 16.322], [7.617, 0.853, 13.556], [4.399, 2.02, 8.203], [7.486, 9.611, 6.149], [3.913, 2.123, 9.794], [7.614, 2.414, 14.059], [5.247, 1.756, 10.609], [9.115, 8.597, 12.326], [7.993, 0.663, 6.008], [10.472, 0.589, 6.392], [8.596, 8.468, 5.735], [5.733, 0.331, 11.2], [6.753, 7.54, 11.257], [9.773, 7.464, 6.291], [3.448, 8.718, 5.247], [9.188, 4.302, 8.42], [1.089, 1.464, 10.85], [3.411, 1.947, 6.905], [5.409, 6.755, 14.46], [0.634, 7.739, 5.401], [1.122, 6.689, 11.314], [2.069, 1.305, 7.564], [7.114, 0.595, 12.026], [2.313, 7.342, 12.243], [10.101, 9.87, 12.699], [1.613, 2.898, 13.542], [8.606, 3.401, 10.631], [2.666, 6.396, 6.199], [0.243, 10.16, 8.788], [8.73, 8.726, 9.838], [3.511, 3.604, 10.274], [0.448, 5.942, 12.583], [9.349, 5.873, 6.218], [5.828, 9.835, 9.908], [8.376, 7.786, 11.12], [0.639, 7.915, 10.33], [8.902, 1.745, 8.286], [6.716, 5.165, 10.247], [9.834, 4.478, 6.932], [4.354, 6.106, 10.607], [8.105, 4.901, 11.091], [0.33, 2.366, 9.734], [1.863, 9.152, 7.087], [10.144, 7.732, 7.868], [6.03, 9.548, 5.376], [9.42, 3.087, 6.126], [0.948, 4.583, 7.08], [9.185, 1.55, 6.686], [3.348, 5.159, 8.264], [5.878, 6.554, 10.255], [7.209, 9.273, 7.712], [2.166, 7.961, 5.972], [8.078, 4.83, 12.676], [10.218, 8.65, 9.203], [8.961, 6.288, 10.763], [1.078, 0.036, 7.448], [4.611, 9.432, 7.555], [5.838, 8.989, 8.51], [5.655, 7.423, 8.898], [5.29, 7.095, 16.141], [2.02, 7.042, 15.688], [1.313, 3.781, 23.556], [0.208, 5.451, 17.91], [3.117, 5.908, 18.31], [3.752, 0.272, 23.606], [4.109, 0.038, 18.212], [3.94, 9.436, 16.286], [1.348, 2.034, 21.599], [8.224, 5.703, 18.324], [1.312, 0.281, 23.552], [6.564, 7.276, 23.556], [0.594, 7.268, 19.814], [5.189, 3.775, 22.082], [-0.059, 3.778, 22.08], [7.857, 5.524, 23.18], [0.178, 0.299, 19.91], [1.382, 1.905, 19.407], [5.214, 1.958, 17.84], [6.624, 5.396, 19.571], [8.524, 8.105, 19.304], [3.754, 3.774, 23.606], [5.189, 0.273, 22.084], [9.002, 0.277, 23.608], [6.762, 0.204, 14.756], [1.35, 9.026, 21.598], [6.031, 9.547, 17.736], [9.005, 3.776, 23.606], [5.329, 0.276, 19.919], [5.856, 5.028, 17.68], [9.32, 2.029, 21.79], [2.595, 3.552, 19.303], [3.118, 8.676, 18.581], [7.856, 9.024, 23.182], [9.326, 9.029, 21.792], [4.072, 2.024, 21.793], [1.389, 9.229, 19.517], [6.346, 5.378, 14.618], [6.599, 5.526, 21.597], [9.324, 5.526, 21.787], [7.945, 2.314, 17.712], [7.261, 5.864, 16.46], [2.698, 0.343, 19.738], [6.807, 1.947, 19.431], [7.854, 2.026, 23.183], [4.074, 9.023, 21.79], [6.6, 9.02, 21.599], [6.564, 3.778, 23.553], [1.314, 7.275, 23.55], [9.653, 7.283, 18.002], [1.35, 5.523, 21.594], [3.411, 7.46, 16.989], [2.526, 1.222, 17.481], [4.074, 5.524, 21.79], [-0.062, 0.28, 22.083], [0.803, 9.377, 13.657], [7.888, 0.368, 19.689], [0.12, 3.731, 19.922], [6.898, 9.17, 19.524], [9.238, 3.798, 18.229], [9.006, 7.274, 23.603], [0.304, 2.546, 17.647], [-0.059, 7.275, 22.078], [5.192, 7.273, 22.083], [2.605, 5.523, 23.178], [2.604, 2.025, 23.181], [3.754, 7.273, 23.607], [1.503, 5.334, 19.422], [2.605, 9.022, 23.18], [6.598, 2.024, 21.6], [6.561, 0.275, 23.553], [1.777, 2.521, 16.254], [3.491, 8.895, 12.242], [2.715, 4.084, 13.393], [8.587, 4.436, 16.052], [8.94, 3.948, 14.152], [4.198, 3.933, 18.17], [5.334, 3.822, 19.944], [4.021, 6.282, 13.879], [5.851, 9.214, 15.728], [2.023, 6.069, 13.896], [2.613, 1.195, 10.284], [0.674, 9.257, 15.636], [7.921, 3.695, 19.796], [6.501, 2.162, 16.057], [4.639, 3.984, 14.466], [0.463, 8.86, 17.622], [8.404, 7.472, 16.408], [5.792, 7.242, 19.895], [1.074, 2.449, 12.126]]}, "run_times": ["melt and quench of 2 cells with the learned potential PET-MAD, 64 runs (162 atoms): 2,800 to 8,957 s each on 4 vCPUs (AMD EPYC, Intel Xeon).", "r²SCAN relaxation, 122 runs (162 atoms): 133 to 1,452 s each on 16 vCPUs (AMD EPYC, Intel Xeon).", "HSE06 single point, 2 runs (162 atoms): 422 to 810 s each on 16 vCPUs (AMD EPYC, Intel Xeon)."]}